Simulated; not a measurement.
{"formula": "BaRh2B2", "space_group": "I4/mmm", "property": "Seebeck coefficient against doping and temperature", "of": {"carriers": "holes"}, "method": {"name": "Boltzmann equation at a constant relaxation time, on r²SCAN's bands with spin–orbit coupling", "program": "The DFT code and BoltzTraP2 26.3.1", "known_error": "In our tests on six undoped semimetals at 300 K, it had the wrong sign in four, and missed the measured coefficients by 9 to 177 μV/K. In later tests with the DFT code on ScAs and WSi₂, whose bands overlap by over 1 eV, it had the right signs, and missed their small coefficients by up to 7 μV/K. Our only test on a doped crystal whose bands overlap by over 0.1 eV in r²SCAN was Cu₃SbSe₄, which is really a semiconductor, and there it missed measured coefficients by up to 340 μV/K."}, "notes": ["Each mass is that of one parabolic band with as many holes and the same conductivity or Seebeck coefficient. Those are of the holes alone, and count the undoped crystal's own among them.", "The values without an axis are for grains of all orientations side by side.", "While one sign of carrier conducts, the coefficient depends on how the relaxation time changes with energy, and not on its length. The second set of values has scattering in proportion to the density of states, which in doped crystals missed measurements by more, nearly always falling short, and sometimes had the wrong sign. Among undoped semimetals it had the measured sign in CoSi, NbP, NbAs, TaAs and ScAs, but on r²SCAN's bands not in Fe₂VAl.", "Doping only moves the Fermi level in the static crystal's bands, which is crude at 10²¹ per cm³. Phonon drag and polarons are left out, and whether the crystal can be so doped or so heated isn't calculated."], "caution": "Some of these results are doubtful; see the notes after them.", "structure": {"cell": {"a": 3.909, "c": 11.441}, "sites": [["Ba", "2a", 0, 0, 0], ["Rh", "4d", 0, 0.5, 0.25], ["B", "4e", 0, 0, 0.3172]], "relaxed_in": "r²SCAN", "starting_structure": "a measured one from the Crystallography Open Database"}, "values": {"net_doping_per_cm3": [1e+18, 1e+19, 1e+20, 1e+21], "seebeck_coefficient_microvolt_per_K": {"300 K": [14, 14, 14, 11], "600 K": [18, 18, 18, 19], "900 K": [16, 16, 17, 22]}, "seebeck_coefficient_with_scattering_by_density_of_states_microvolt_per_K": {"300 K": [5, 5, 5, 7], "600 K": [14, 14, 13, 12], "900 K": [17, 17, 17, 16]}, "seebeck_coefficient_by_axis_microvolt_per_K": {"a": {"300 K": [20, 20, 20, 15], "600 K": [28, 28, 29, 28], "900 K": [30, 30, 31, 34]}, "c": {"300 K": [-12, -12, -12, -15], "600 K": [-27, -27, -27, -30], "900 K": [-43, -43, -43, -45]}}, "conductivity_over_relaxation_time_1e18_per_ohm_m_s": {"300 K": [200, 200, 200, 220], "600 K": [200, 200, 200, 220], "900 K": [210, 210, 210, 220]}, "conductivity_over_relaxation_time_by_axis_1e18_per_ohm_m_s": {"a": {"300 K": [240, 240, 240, 290], "600 K": [240, 240, 250, 280], "900 K": [250, 250, 260, 290]}, "c": {"300 K": [110, 110, 110, 97], "600 K": [110, 110, 110, 98], "900 K": [110, 110, 110, 99]}}, "undoped_seebeck_coefficient_microvolt_per_K": {"300 K": 14, "600 K": 18, "900 K": 16}, "undoped_seebeck_coefficient_with_scattering_by_density_of_states_microvolt_per_K": {"300 K": 5, "600 K": 14, "900 K": 17}, "undoped_seebeck_coefficient_by_axis_microvolt_per_K": {"a": {"300 K": 20, "600 K": 28, "900 K": 30}, "c": {"300 K": -12, "600 K": -27, "900 K": -43}}, "undoped_conductivity_over_relaxation_time_1e18_per_ohm_m_s": {"300 K": 190, "600 K": 200, "900 K": 210}, "undoped_conductivity_over_relaxation_time_by_axis_1e18_per_ohm_m_s": {"a": {"300 K": 240, "600 K": 240, "900 K": 250}, "c": {"300 K": 110, "600 K": 110, "900 K": 110}}, "undoped_carriers_of_each_sign_per_cm3": {"300 K": 1e+21, "600 K": 1.1e+21, "900 K": 1.3e+21}, "fermi_level_below_the_valence_band_top_eV": {"300 K": [0.42, 0.42, 0.43, 0.5], "600 K": [0.42, 0.42, 0.43, 0.5], "900 K": [0.42, 0.42, 0.43, 0.49]}, "conductivity_mass_in_electron_masses": {"300 K": [0.24, 0.24, 0.25, 0.29], "600 K": [0.27, 0.27, 0.27, 0.31], "900 K": [0.3, 0.3, 0.3, 0.33]}, "seebeck_mass_in_electron_masses": {"300 K": [1.3, 1.3, 1.3, 1.1], "600 K": [1.3, 1.3, 1.3, 1.2], "900 K": [1.2, 1.2, 1.2, 1.2]}, "highest_power_factor_over_relaxation_time_1e10_W_per_m_K2_s": {"300 K": 4.0, "600 K": 8.3, "900 K": 11}, "doping_at_that_power_factor_per_cm3": {"300 K": 1e+17, "600 K": 9e+20, "900 K": 1e+21}, "seebeck_coefficient_at_that_power_factor_microvolt_per_K": {"300 K": 14, "600 K": 20, "900 K": 22}, "overlap_of_these_bands_eV": 0.96}, "ground_state": {"method": "r²SCAN", "program": "dft", "energy_above_hull_meV_per_atom": 0, "magnetic_order": "none"}, "notes_on_the_results": {"notes": ["The undoped crystal's own electrons and holes change the coefficient by 10 μV/K or more up to 10²¹ per cm³ at 300 K, up to 10²¹ at 600 K and up to 10²¹ at 900 K, and the second set's often at heavier doping and lower temperature too. Those values hang on the overlap, and on giving electrons and holes the same relaxation time. r²SCAN can close a real gap.", "The bands have an overlap of 0.96 eV, against an overlap of 0.90 eV without spin–orbit coupling. A narrow gap or an overlap can change much with the method, and these results with it.", "Within 0.3 eV of their top, the valence bands have maxima at a point near k = (0.01, 0.01, 0.98) (one valley) and at a point near k = (0.46, 0.02, 0) (4 valleys, 0.22 eV lower). Here k is in the reciprocal axes of the conventional cell. Valleys with a barrier of under 15 meV between them count as one.", "BoltzTraP2 interpolated the bands from 825 k-points that symmetry leaves distinct, and misses further points in and around the overlap by about 1 meV.", "If the real crystal has a gap, even HSE06 may leave it too narrow or closed, since the structure was relaxed without one, which can move the bonds that set it.", "The undoped values hang on the overlap, and the coefficient above all on the assumption that electrons and holes have the same relaxation time.", "The highest power factor is sought among the dopings of 10¹⁷ to 10²¹ per cm³ that give the coefficient the carriers' own sign, and leave the Fermi level within 0.5 eV of the overlap. At 300 and 900 K it is still rising at one of those limits. At 300, 600 and 900 K its coefficient is under 100 μV/K in size, so the carriers' own conduction of heat would leave a poor thermoelectric.", "The remaining notes are on the crystal's structure and ground state.", "Learned potentials relaxed some other structures of this formula and put them higher, and DFT didn't calculate them, so one may still be lower."]}, "run_times": {"this_property": ["r²SCAN+SOC single point with band energies, 4 runs (5 atoms, 576 k-points): from 10 s (bands at 60 k-points) to 24 s (bands at 275 k-points) on 16 vCPUs (AMD EPYC), summing to 73 s.", "BoltzTraP2, band interpolation and Boltzmann transport (5 atoms, 8 bands, 825 irreducible k-points): 44 s on 4 vCPUs (AMD EPYC).", "BoltzTraP2, band interpolation and search for valleys (5 atoms, 8 bands, 825 irreducible k-points): 37 s on 4 vCPUs (AMD EPYC).", "Together these used 25 vCPU-minutes."]}}